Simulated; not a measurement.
{"formula": "FeAl2O4", "space_group": "Fd-3m", "property": "relaxed structure and ground state", "method": {"name": "vdW-DF2", "program": "VASP 6.6.1", "in_general": "The crystal is relaxed with density functional theory in VASP, a plane-wave PAW code, using vdW-DF2, a nonlocal van der Waals functional, with spin. DFT starts from a learned potential's guess (PET-MAD or PET-OMat) where that lies near the starting structure, and from the starting structure too where the guess goes far. A few collinear magnetic orders are tried wherever a moment survives, and the relaxation keeps the starting symmetry unless such an order lowers it. All this is at 0 K, for perfectly ordered crystals, without zero-point energy, spin–orbit coupling or a Hubbard U. VASP gives the energies, forces and stresses, and our own optimiser moves the atoms and the cell, with the stress corrected for the finite cutoff.", "caveats": ["This functional's exchange is a GGA's, which makes a magnetic insulator's gap far too narrow, or closes it. In our test rev-vdW-DF2 gave NiCl₂ 1.0 eV, where HSE06 gave 4.2.", "The ground state's runs didn't search the filling of the open d or f shell, so a state of lower energy, perhaps with a gap, may have been missed."]}, "notes": ["This functional's exchange is a GGA's, which makes a magnetic insulator's gap far too narrow, or closes it. In our test rev-vdW-DF2 gave NiCl₂ 1.0 eV, where HSE06 gave 4.2."], "caution": "Some of these results are doubtful; see the notes after them.", "structure": {"origin_choice": 2, "cell": {"a": 8.313}, "sites": [["Fe", "8a", 0.125, 0.125, 0.125], ["Al", "16d", 0.5, 0.5, 0.5], ["O", "32e", 0.2656, 0.2656, 0.2656]], "relaxed_in": "vdW-DF2", "starting_structure": "a calculated one from the Materials Project", "before_relaxation": {"space_group": "Fd-3m", "origin_choice": 2, "cell": {"a": 8.127}, "sites": [["Fe", "8a", 0.125, 0.125, 0.125], ["Al", "16d", 0.5, 0.5, 0.5], ["O", "32e", 0.2652, 0.2652, 0.2652]]}}, "values": {"volume_Å3_per_atom": 10.26, "density_g_per_cm3": 4.02, "formation_energy_eV_per_atom": -2.748, "band_gap_eV": 0.07, "least_direct_gap_eV": 0.07, "magnetic_order": "antiferromagnetic", "net_spin_moment_μB_per_formula_unit": 0.0, "largest_atomic_spin_moment_μB": 3.19}, "notes_on_the_results": {"notes": ["Relaxed FeAl₂O₄: space group Fd-3m, 14 atoms in the primitive cell, 10.26 Å³ per atom, 4.02 g/cm³", "Neighbours: Fe has 4 O at 2.02 Å [FeO₄ tetrahedron]. Al has 6 O at 1.96 Å [AlO₆ octahedron, angles 82 to 98°]. O has 3 Al at 1.96 Å and 1 Fe at 2.02 Å. The shortest Al–Al distance is 2.94 Å, Fe–Al 3.45 Å and Fe–Fe 3.60 Å.", "Formation energy: −2.748 eV per atom, from ferromagnetic bcc Fe (space group Im-3m), fcc Al (space group Fm-3m) and O₂ molecules.", "Magnetism: undecided, since the states that were compared may fill their orbitals differently. The results here are for the one that ends lowest, which is antiferromagnetic, with no net moment. Spins are opposed in all of the Fe–Fe pairs at 3.60 Å. The spins form alternating (100) layers, 2.1 Å apart. The moments within atomic spheres, whose radii are about 0.4 of each atom's shortest bond and so grow with it, are Fe ±3.19, O ±0.06 μB.", "This is the lowest state found from 20 collinear starts. On one structure close to the final one, rougher runs with fewer k-points give the states these energies in meV per Fe, by the share of Fe–Fe pairs that are opposed: this order (all at 3.60 Å and none at 5.83 Å), −32; 3/4 at 3.60 Å and half at 5.83 Å, −28; half at 3.60 Å and all at 5.83 Å, −22; half at 3.60 Å and none at 5.83 Å, −17.6; parallel, 0. With each relaxed and with the full k-points, this state lies 32 meV per Fe below parallel spins. The list leaves out further states, from −11.9 up.", "The starting symmetry leaves electrons in a partly filled degenerate level, so strains that split it were tried too, and led to this state. Parallel spins weren't found with it split alike, so the difference between the two isn't a coupling of spins alone, and isn't counted as one.", "That distortion strains the crystal by up to 1.5% and shifts atoms by up to 0.02 Å, which is averaged out in the structure above.", "Band gap (vdW-DF2): 0.07 eV, direct, at X."]}, "run_times": {"this_calculation": ["VASP, vdW-DF2 single point, 23 runs (14 atoms): from 28 s (5×5×5 k-mesh, light settings) to 3.5 min (7×7×7 k-mesh, spin-polarised) on 16 vCPUs, summing to 30 min.", "VASP, vdW-DF2 single point, 7 runs (28 atoms, 64 k-points, spin-polarised, light settings): 99 s to 4.8 min each on 32 vCPUs, summing to 23 min.", "The learned potential PET-OMat, finite-difference Hessian to precondition DFT's relaxation, 5 runs (14 atoms): 11 to 12 s each on 4 vCPUs (Intel Xeon), summing to 57 s.", "VASP, vdW-DF2 relaxation, 5 runs (14 atoms, spin-polarised): from 4.2 min (5×5×5 k-mesh, 3 steps) to 9.9 min (7×7×7 k-mesh, 3 steps) on 16 vCPUs, summing to 40 min.", "VASP, vdW-DF2 single point with band energies (14 atoms, 7×7×7 k-mesh, bands at 116 k-points, spin-polarised): 5.8 min on 16 vCPUs (Intel Xeon).", "Together these used 32 vCPU-hours."]}}